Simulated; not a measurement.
{"material": "amorphous Zr₇₆Hf₁₂Ti₁₂ oxide", "nominal_atomic_percent": {"Hf": 4.0, "O": 66.67, "Ti": 4.0, "Zr": 25.33}, "how_its_cells_were_made": "The learned potential PET-MAD-S 1.6 cooled 6 melts of about 100 atoms (starting temperature 3200 to 3700 K) at 70 to 240 K/ps, with its pressure corrected to DFT's, to 45% of their starting temperature, and then to 300 K in a few ps. VASP, in r²SCAN+rVV10 without spin, then relaxed each glass's atoms and volume at 0 K. Springs kept the hot anions from pairing. So fast a quench leaves more disorder than a real glass has, and the composition may really crystallise or unmix.", "cell": "Number 4 of 6. One cell's values scatter about the glass's.", "atoms_in_the_cell": {"Hf": 4, "O": 68, "Ti": 4, "Zr": 26}, "structure": {"method": "A learned potential's quench, last relaxed in r²SCAN+rVV10 by our DFT code.", "cubic_cell_side_angstrom": 10.845, "positions_angstrom": {"Hf": [[1.38, 4.41, 10.32], [5.18, 4.9, 0.98], [1.58, 3.99, 6.81], [8.63, 0.14, 7.07]], "O": [[3.43, 0.31, 0.65], [2.82, 1.52, 2.85], [8.74, 6.47, 3.27], [2.21, 8.61, 9.0], [4.61, 0.66, 9.2], [1.79, 6.05, 9.24], [8.89, 1.31, 1.85], [2.91, 3.21, 8.37], [1.07, 4.08, 2.4], [5.83, 4.95, 7.05], [7.91, 2.94, 10.23], [10.33, 1.26, 10.26], [6.11, 5.14, 10.0], [3.9, 3.89, 2.35], [6.3, 6.76, 1.09], [5.56, 1.81, 3.0], [0.41, 0.27, 1.68], [3.0, 4.61, 4.63], [6.88, 4.25, 1.98], [9.46, 8.95, 4.59], [3.51, 4.31, 10.65], [10.02, 9.53, 7.65], [0.06, 1.76, 3.6], [10.24, 4.01, 0.27], [4.16, 7.6, 6.49], [6.6, 6.41, 4.88], [5.44, 2.79, 8.27], [6.89, 0.53, 0.38], [3.87, 9.59, 3.17], [9.36, 3.83, 3.07], [2.05, 0.34, 8.73], [6.48, 0.47, 7.23], [5.71, 9.12, 5.24], [1.73, 8.45, 6.09], [6.74, 8.47, 3.02], [3.32, 5.24, 7.04], [10.72, 3.48, 5.85], [2.48, 2.36, 5.93], [8.04, 2.24, 7.57], [5.31, 9.08, 8.71], [5.6, 4.13, 4.56], [4.33, 6.67, 9.02], [4.81, 8.78, 0.36], [3.81, 7.1, 3.97], [8.04, 3.5, 5.17], [10.39, 1.15, 7.67], [1.01, 6.04, 6.44], [5.43, 2.72, 0.34], [3.86, 6.34, 1.58], [9.28, 9.46, 2.0], [9.21, 7.06, 6.23], [1.08, 6.09, 0.86], [1.66, 2.54, 0.34], [10.62, 9.54, 10.25], [7.71, 8.86, 10.81], [2.14, 8.88, 0.79], [10.38, 7.23, 8.95], [9.09, 0.83, 5.13], [3.89, 10.4, 6.57], [0.54, 3.7, 8.58], [7.68, 6.98, 8.94], [9.19, 6.38, 0.66], [0.7, 6.52, 3.53], [4.94, 2.0, 5.84], [8.25, 0.19, 9.12], [8.97, 4.63, 8.48], [1.14, 9.7, 3.85], [7.61, 9.06, 6.88]], "Ti": [[0.3, 10.79, 8.9], [9.73, 2.64, 4.71], [9.08, 7.81, 7.94], [5.67, 9.73, 7.0]], "Zr": [[0.94, 7.74, 10.38], [6.58, 1.42, 9.37], [2.49, 5.5, 2.87], [4.64, 5.77, 5.5], [10.31, 5.44, 2.14], [10.82, 2.31, 1.57], [7.58, 8.15, 4.97], [3.91, 2.67, 4.19], [3.53, 2.28, 1.01], [2.48, 7.11, 7.61], [6.48, 3.13, 6.47], [0.15, 7.52, 5.22], [3.66, 1.53, 7.51], [9.61, 2.7, 8.86], [4.86, 8.05, 2.24], [4.45, 4.63, 8.69], [2.22, 10.37, 2.16], [8.1, 7.87, 1.61], [10.18, 10.59, 3.5], [3.47, 9.0, 5.11], [3.6, 9.88, 9.93], [8.93, 10.62, 0.25], [5.96, 7.53, 9.87], [8.22, 5.09, 10.1], [7.5, 4.85, 3.82], [6.92, 2.08, 1.68]]}}, "density": {"method": "The volume that VASP's r²SCAN+rVV10 gave after the learned potential's quench.", "known_error": "It was 4% from the measured density (root mean square) in 45 oxide glasses and dense films.", "g_per_cm3": 5.68}, "thermal_conductivity": {"method": "Calculated by the harmonic theory of Allen and Feldman, in r²SCAN+rVV10 without spin, by our plane-wave PAW DFT code. That relaxed the cell's atoms again at its volume, to 0.003 eV/Å, and found its force constants by perturbation theory, at 500 eV and Γ. They were interpolated to 4×4×4 wavevectors, with the long-ranged forces of the Born charges. A mode's diffusivity sums its couplings to the others by the heat flux, and we gave that sum's delta function a Gaussian's standard deviation of 1.1 meV, which is four spacings of the lower half of the modes. The modes have Bose–Einstein statistics, and the structure is frozen at every temperature. Anharmonicity, the long free paths of sound waves, any electrons' heat and a film's interfaces are left out.", "known_error": "It usually reads low, and it failed its check on films. For about 55 bulk oxide glasses at room temperature, it gave a median 0.8 of the measured value, and 0.65 to 1.1 for eight in ten. About a quarter of those were measured as diffusivities, which we multiplied by our own heat capacities. For 19 oxide and nitride films the median was 0.8 too, but that range was 0.5 to 1.6, and it predicted the changes between one laboratory's films no better than assuming none. In–Zn and In–Ga–Zn oxides read 0.45 to 0.75, and no oxide of Hf or Zr could be checked. Other temperatures are nearly unchecked, and the cold values can be much lower still, as Si₃N₄'s was at 100 K.", "cautions": ["Some of these results are doubtful; see the notes after them."], "at_300_k_w_per_m_k": 0.938, "along_x_y_and_z_at_300_k_w_per_m_k": [0.955, 0.91, 0.948], "by_temperature_w_per_m_k": {"100 K": 0.44, "150 K": 0.632, "200 K": 0.771, "250 K": 0.869, "300 K": 0.938, "400 K": 1.02, "500 K": 1.07, "600 K": 1.09}, "notes_on_the_results": {"cautions": ["In this cell, some interpolated modes away from Γ are imaginary, and are left out.", "In this cell, halving or doubling the Gaussian changes the value at 100 K by 11%."]}}, "dielectric_response": {"method": "Perturbation theory in r²SCAN+rVV10 by our DFT code, on a shifted 2×2×2 mesh, with the ions' part from the harmonic modes at Γ. One soft mode can dominate that part in a cell.", "known_error": "These weren't themselves checked against measurements. In 356 oxide cells both constants were a median 2% above those of a method in VASP, whose static constant erred by about 25% against measured oxides. That one was 1.6 to 1.8 times too high for five of nine films with much La or Zr, and only 0.4 to 0.6 of the four highest measured constants, those of Nb₂O₅, SrTa₂O₆, LaLuO₃ and a bismuth borate.", "electronic_dielectric_constant": 4.63, "static_dielectric_constant": 20.9, "mean_born_charges_e": {"Hf": 5.07, "O": -2.53, "Ti": 4.61, "Zr": 5.13}}, "notes_on_the_results": {"remarks": ["1 of the 6 melts showed Bragg peaks at first, and ended amorphous only when cooled again, faster."]}, "run_times": ["r²SCAN+rVV10 relaxation, perturbation theory with a field and Allen–Feldman sums in our DFT code (102 atoms): 715 s on 16 vCPUs (AMD EPYC)."]}